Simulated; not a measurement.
{"formula": "Y6MgZn2", "space_group": "Immm", "property": "relaxed structure and formation energy", "method": {"name": "r²SCAN", "program": "dft", "known_error": "On alloys and other crystals with few anions or none in our tests, it missed measured formation enthalpies by 0.05 eV per atom and volumes by 1.5% on average. Its competing phases and elements may have used any of our builds. Put on one zero, their energies agreed within 0.13 meV per atom in nine of ten, but about one magnetic run in fifty ended in another state."}, "notes": ["A learned potential took the relaxation's first steps, and DFT finished it. No distortion of lower symmetry was looked for, except any that an order of spins or orbitals brings, so the crystal may be unstable against one.", "The hull is built from a list of measured and predicted phases of these elements, in the same method. Most of those were relaxed by a learned potential and then loosely by DFT, which in a few left the potential's cell as it was.", "In our tests the cohesive energies of 22 transition metals missed by 0.4 eV per atom on average, and a compound carries its elements' errors in proportion.", "The states at the Fermi level are averaged over about 0.1 eV.", "A label such as Y1 counts that element's sites, in the structure's order.", "The formation energy is relative to hcp Y (ferromagnetic in r²SCAN, unlike the real metal; the moments lower that metal by about 40 meV per Y atom), hcp Mg and hcp Zn.", "Our list of phases has no other structure of this formula, so none was compared."], "values": {"formation_energy_eV_per_atom": -0.168, "energy_above_hull_meV_per_atom": 39, "cohesive_energy_eV_per_atom": 3.43, "band_gap_eV": 0.0, "states_at_fermi_level_per_eV_per_atom": 0.87, "unenhanced_sommerfeld_coefficient_mJ_per_K2_per_mol_of_atoms": 2.05, "density_g_per_cm3": 4.55, "volume_Å3_per_atom": 27.94, "magnetic_order": "none", "dimensions_of_bonding": 3, "is_polar": false, "nearest_neighbours_Å": {"Zn–Zn": 2.51, "Y–Zn": 2.9, "Y–Mg": 3.18}, "neighbours": {"Y1": "3 Zn (1 at 2.90 and 2 at 3.12 Å), 1 Mg at 3.45 Å and 9 Y at 3.61 to 3.79 Å", "Y2": "2 Zn at 2.91 and 3.22 Å, 2 Mg at 3.18 and 3.36 Å and 8 Y (4 at 3.61, 2 at 3.66 and 2 at 3.71 Å)", "Y3": "3 Zn (2 at 3.12 and 1 at 3.28 Å), 2 Mg at 3.29 and 3.81 Å and 9 Y at 3.59 to 3.73 Å", "Mg1": "8 Y (4 at 3.18 and 4 at 3.29 Å)", "Mg2": "12 Y (4 at 3.36, 4 at 3.45 and 4 at 3.81 Å) [icosahedron]", "Zn1 and Zn2": "1 Zn at 2.51 to 2.66 Å and 8 Y at 2.90 to 3.28 Å"}, "shortest_distances_of_other_pairs_Å": {"Mg–Zn": 3.56}, "lowest_mixture_of_other_formulas": [{"formula": "Y2Zn", "space_group": "Pnma", "share_of_atoms": 0.667, "formation_energy_eV_per_atom": -0.273, "structure_is_from": "OQMD"}, {"formula": "YMg", "space_group": "Pm-3m", "share_of_atoms": 0.222, "formation_energy_eV_per_atom": -0.112, "structure_is_from": "the Materials Project"}, {"formula": "Y", "share_of_atoms": 0.111}], "energy_above_that_mixture_meV_per_atom": 39}, "structure": {"cell": {"a": 9.785, "b": 9.956, "c": 10.324}, "sites": [["Y", "8l", 0, 0.2899, 0.3163], ["Y", "8m", 0.2053, 0, 0.2389], ["Y", "8n", 0.1835, 0.2774, 0], ["Mg", "2a", 0, 0, 0], ["Mg", "2c", 0.5, 0.5, 0], ["Zn", "4e", 0.364, 0, 0], ["Zn", "4j", 0.5, 0, 0.3785]], "relaxed_in": "r²SCAN", "before_relaxation": {"source": "a calculated one from the Alexandria database", "space_group": "Immm", "cell": {"a": 9.721, "b": 10.024, "c": 10.276}, "sites": [["Y", "8l", 0, 0.2853, 0.3162], ["Y", "8m", 0.2064, 0, 0.2417], ["Y", "8n", 0.183, 0.2735, 0], ["Mg", "2a", 0, 0, 0], ["Mg", "2c", 0.5, 0.5, 0], ["Zn", "4e", 0.364, 0, 0], ["Zn", "4j", 0.5, 0, 0.3765]]}}, "notes_on_the_results": {"notes": ["No lower state came from starting with parallel or opposed spins."]}, "run_times": {"relaxation_and_ground_state": ["The learned potential PET-MAD, first guess at the structure, which DFT may not use (18 atoms): 12 s on 4 vCPUs (Intel Xeon).", "r²SCAN single point, 2 runs (18 atoms): 28 s (96 k-points, light settings) and 51 s (3×3×3 k-mesh, spin-polarised) on 4 vCPUs.", "r²SCAN single point, 16 runs: from 12 s to 45 s (both of those: 18 atoms, 96 k-points, spin-polarised, light settings) on 16 vCPUs, summing to 8.0 min.", "r²SCAN relaxation (18 atoms, 96 k-points, 5 steps): 21 s on 16 vCPUs (Intel Xeon).", "r²SCAN single point with band energies (18 atoms, 96 k-points, bands at 107 k-points): 19 s on 16 vCPUs (AMD EPYC).", "Together these used 2.4 vCPU-hours."]}}